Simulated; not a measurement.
{"formula": "ScMgNiRh", "space_group": "P4mm", "property": "optical response and colour of a metal", "method": {"name": "r²SCAN", "program": "dft", "known_error": "In our tests on 21 metals, its reflectance near 633 nm missed the measured one by 4 percentage points in the median, but by 19 to 28 in copper, TiN and AuAl₂, and in an earlier test by 38 in VN."}, "notes": ["The spectrum is that of independent particles, without local fields or spin–orbit coupling. The free electrons' damping isn't calculated, but taken as 0.1 eV. The transitions between bands are smeared by 0.1 eV, and their lifetimes, which would smooth peaks and dips, are left out.", "A reflectance is a flat surface's at normal incidence, and the colour is that of its mirror reflection in daylight. They and ε are means over polarisations. The film is free-standing and has that mean ε, and the sunlight is AM1.5G. The sphere is far smaller than the wavelength, and a value for a range is a mean over photon energy. The dip is the lowest clear local minimum from 390 to 750 nm, and its place is only rough.", "The lowest plasmon is taken as the first energy at which ε₁ rises through zero with an ε₂ under 2, or under 5 if that zero is sharp. The strongest peak of energy loss can lie far higher. Over 8 eV ε₁ often grazes zero, so the plasmon can be many eV wide, and another zero could have counted. Its energy hasn't been tested against measurement."], "values": {"unscreened_plasma_energy_of_free_electrons_eV": 3.36, "least_unscreened_plasma_energy_over_polarisations_eV": 2.76, "polarisation_of_plasmon_and_onset": "along c", "lowest_plasmon_eV": 12.19, "interband_onset_eV": null, "reflectance_percent": {"450 nm": 38, "550 nm": 50, "633 nm": 62, "650 nm": 63}, "permittivity_at_633_nm": {"ε1": -7.9, "ε2": 12}, "dip_in_reflectance": {"wavelength_nm": 420, "reflectance_percent": 34}, "interband_ε2": {"0.5 eV": 144, "0.75 eV": 73, "1 eV": 43, "1.25 eV": 33, "1.5 eV": 22, "2 eV": 11, "3 eV": 8.7, "5 eV": 9.0}, "plasmonic_quality_−ε1/ε2_at_633_nm": 0.64, "colour_CIELAB": {"L*": 77, "a*": 4, "b*": 14, "C*": 15}, "sunlight_absorbed_by_an_opaque_piece_percent": 38, "daylight_through_a_10_nm_film_percent": 39, "width_of_hyperbolic_range_eV": 0.0, "absorption_of_a_small_sphere_in_water_um2_per_um3": {"400 to 700 nm": 23, "700 to 1350 nm": 4.7}, "mean_interband_ε2_from_800_to_2500_nm": 59}, "structure": {"cell": {"a": 3.161, "c": 6.076}, "sites": [["Sc", "1a", 0, 0, 0], ["Mg", "1a", 0, 0, 0.4948], ["Ni", "1b", 0.5, 0.5, 0.2513], ["Rh", "1b", 0.5, 0.5, 0.7466]], "relaxed_in": "r²SCAN", "starting_structure": "a calculated one from the Alexandria database"}, "ground_state": {"method": "r²SCAN", "program": "dft", "energy_above_hull_meV_per_atom": 65, "magnetic_order": "none"}, "notes_on_the_results": {"notes": ["The free electrons' plasma energy is 3.36 eV (2.8 across c and 4.3 along c). The plasmon is given for light polarised along c, where the crystal conducts best. That polarisation's ε₁ first rises through zero at 0.38 eV, but with an ε₂ of 142 that is too damped to count as a plasmon. The lowest zero that is sharp, or has little loss, is the plasmon at 12.19 eV.", "Up to 8 eV, the mean ε₂ of the transitions between bands has local peaks of 153 at 0.6 eV and 13 at 4.0 eV. For light polarised along c, the ε₂ of the transitions between bands is already over 1 at 0.3 eV, the lowest energy that is looked at, so no onset is given. A clear window, in which it stays under 1 just above the plasmon, is looked for only where the plasmon lies under 5 eV.", "At 633 nm, depending on the polarisation, it reflects 60% across c and 65% along c, a contrast of 4 points by the unrounded values.", "Between 0.5 and 5 eV, a small sphere of it in water absorbs with its most prominent peak at 2.72 eV, where its cross-section for each volume is 30 μm² per μm³ and ε is −2.0 + 6.9i for the polarisation that absorbs most. By 5 eV that cross-section has risen further, to 60. The sphere's plasmon needs ε₁ near −3.5 and a small ε₂.", "From 2.41 eV to 2.87 eV, ε₁ is negative for one polarisation and positive for another, and that is the widest of several such stretches. But to count as hyperbolic it has to be larger in size than ε₂ in both, and no such range is 0.05 eV wide. Within that stretch it comes nearest at 2.75 eV, where ε is 2.0 + 8.9i across c and −1.6 + 6.7i along c."]}, "run_times": {"this_property": ["r²SCAN single point with independent-particle optics (4 atoms, 968 k-points, 484-point k-mesh for the optics, 64 bands, k·p interpolation between the k-points): 56 s on 4 vCPUs (Intel Xeon)."]}}